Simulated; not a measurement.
{"material": "P4₁2₁2 SiO₂(100) on Fm-3m Ir(100)", "what": "A dielectric film's permittivity, and the inverse capacitance of its ideal interface, calculated in r²SCAN+rVV10", "check_against_measurements": "The interface capacitance from this method failed its check against measurements, so it is only an ideal, abrupt interface's and shouldn't be taken for a real device's. On six measured capacitors it did worse than guessing, being about 60 m²/F too low for two of amorphous Al₂O₃, for which sapphire stood in, and from 7 too low to 9 too high for the others. The permittivities were far better than guessing, but also missed the bars that were set beforehand: the static one through a few crystals with soft modes, and the electronic one narrowly.", "cell": {"method": "Both lattices are from r²SCAN+rVV10 in VASP, and the electrode is strained to fit the film. This is the pair's smallest fit, whose faces needn't be those that would grow. The learned potential PET-MAD, with D3's dispersion, relaxed 32 placings and chose the endings and how the two lie. r²SCAN+rVV10 in our DFT code then relaxed the stack to 0.01 eV/Å, within any symmetry that it nearly had, and with the electrode's last 3 Å held where that potential left it. The DFT runs have no spin. It wasn't searched for unstable modes, and nothing tests whether the two would react.", "film": {"bulk_lattice_lengths_A": [4.954, 4.954, 6.855], "atoms": 120, "thickness_between_outer_atoms_A": 23.4, "plane_at_the_interface_before_relaxing": "2 Si and 2 O"}, "electrode": {"bulk_lattice_lengths_A": [3.833, 3.833, 3.833], "atoms": 45, "thickness_between_outer_atoms_A": 7.5, "plane_at_the_interface_before_relaxing": "9 Ir", "strain_in_the_plane": "+4.2% and −1.4%"}, "shortest_distance_across": "2.11 Å, from the electrode's Ir to the film's O"}, "with_frozen_ions": {"method": "r²SCAN+rVV10, with electrons and then holes drawn in by a charged sheet over the film. The ions are frozen.", "program": "our DFT code", "no_value": "The gate changed the filling of the film's own levels by more than our limit, which is 2% of the added carriers, with both electrons and holes. That says nothing of a real stack's leakage, since this functional's gaps are too narrow and the levels may belong to the film's cut faces."}, "bulk_crystal": {"method": "The dielectric response of the film's bulk crystal in r²SCAN+rVV10, along the film's normal, at 0 K and in a fixed cell", "program": "our DFT code", "known_error": "Against measurements, the electronic value was 5% too high on average (41 crystals). The static one was a median of 5% off (43), but up to 60% too high where a mode is soft, and over three times too high in rutile.", "pressure_at_this_lattice_GPa": -0.6, "static_permittivity": 4.1, "electronic_permittivity": 2.25}, "structure": {"about": "As relaxed above. The first 120 atoms are the film's.", "cell_in_the_plane_A": [[4.954, 6.855], [-4.954, 6.855]], "symbols": "O Si O O Si O O Si O O Si O O Si O O Si O O Si O O Si O O Si O O Si O O Si O O Si O O Si O O Si O O Si O O Si O O Si O O Si O O Si O O Si O O Si O O Si O O Si O O Si O O Si O O Si O O Si O O Si O O Si O O Si O O Si O O Si O O Si O O Si O O Si O O Si O O Si O O Si O O Si O O Si O Ir Ir Ir Ir Ir Ir Ir Ir Ir Ir Ir Ir Ir Ir Ir Ir Ir Ir Ir Ir Ir Ir Ir Ir Ir Ir Ir Ir Ir Ir Ir Ir Ir Ir Ir Ir Ir Ir Ir Ir Ir Ir Ir Ir Ir", "positions_A": "1.02 3.55 38.38; -0.95 6.58 37.73; 0.56 6.27 37.93; 2.97 5.46 37.96; 1.44 4.83 37.67; -1.38 8.04 37.32; 1.38 4.75 36.01; -1.53 8.59 35.78; -3.05 8.99 35.49; -0.57 9.84 35.49; 0.96 3.43 35.20; -1.12 7.26 34.93; 1.09 3.81 33.63; -0.98 6.82 33.38; 0.54 6.38 33.10; 3.02 5.56 33.06; 1.49 5.11 32.77; -1.36 8.10 32.48; 1.33 4.71 31.21; -1.52 8.55 30.94; -3.05 9.00 30.68; -0.57 9.82 30.62; 0.96 3.41 30.33; -1.16 7.28 30.02; 1.14 3.83 28.78; -0.98 6.83 28.48; 0.55 6.38 28.24; 3.03 5.58 28.13; 1.50 5.12 27.89; -1.34 8.10 27.55; 1.30 4.70 26.34; -1.53 8.55 26.01; -3.06 9.01 25.79; -0.58 9.81 25.68; 0.95 3.41 25.43; -1.20 7.28 25.07; 1.15 3.84 23.89; -0.97 6.83 23.54; 0.57 6.39 23.37; 3.05 5.57 23.22; 1.51 5.13 22.99; -1.29 8.08 22.58; 1.29 4.73 21.44; -1.57 8.56 21.07; -3.10 9.03 20.96; -0.60 9.80 20.70; 0.91 3.43 20.56; -1.34 7.33 20.07; 1.11 3.79 19.00; -0.91 6.80 18.61; 0.64 6.36 18.68; 3.11 5.41 18.55; 1.56 5.12 18.20; -1.04 7.98 17.51; 1.36 4.95 16.60; -1.56 8.54 16.11; -2.92 9.35 16.31; -0.41 9.62 15.56; 0.93 3.60 15.77; -1.84 7.37 15.00; 1.02 10.40 38.39; 4.01 6.58 37.73; -4.39 6.27 37.93; -1.99 5.46 37.97; -3.52 4.82 37.68; 3.58 8.04 37.33; 1.39 11.60 36.02; 3.42 8.59 35.78; 1.90 8.99 35.50; -0.57 2.98 35.48; 0.96 10.28 35.21; 3.83 7.25 34.94; 1.09 10.66 33.64; 3.98 6.82 33.38; -4.41 6.37 33.12; -1.93 5.55 33.07; -3.46 5.11 32.78; 3.61 8.12 32.50; 1.34 11.56 31.22; 3.44 8.55 30.95; 1.91 9.00 30.71; -0.57 2.95 30.60; 0.96 10.26 30.35; 3.78 7.25 30.05; 1.14 10.66 28.80; 3.98 6.83 28.51; -4.40 6.37 28.28; -1.92 5.55 28.16; -3.45 5.11 27.91; 3.66 8.13 27.61; 1.30 11.55 26.37; 3.43 8.55 26.06; 1.89 8.99 25.87; -0.58 2.95 25.67; 0.96 10.25 25.48; 3.75 7.24 25.17; 1.21 10.65 23.94; 4.00 6.82 23.63; -4.37 6.35 23.46; -1.90 5.56 23.20; -3.44 5.11 23.04; 3.72 8.12 22.72; 1.22 11.55 21.50; 3.42 8.58 21.20; 1.86 8.99 21.10; -0.63 3.01 20.82; 0.96 10.24 20.61; 3.73 7.34 20.23; 1.35 10.61 19.09; 4.04 6.71 18.78; -4.31 6.29 18.74; -1.86 5.55 18.19; -3.41 5.08 18.19; 3.73 7.76 17.61; 1.04 11.58 16.69; 3.55 8.69 16.34; 2.00 9.18 16.28; -0.47 3.14 16.48; 1.13 10.38 15.60; 3.91 7.90 14.95; 1.57 11.37 6.00; -1.46 4.14 7.79; 1.57 11.39 9.72; -1.46 4.16 11.66; 1.56 11.33 13.48; -1.18 6.04 6.00; 0.75 5.66 7.79; -1.18 6.05 9.70; 0.71 5.68 11.60; -1.09 5.98 13.52; 1.02 7.57 6.00; 2.95 7.18 7.79; 1.02 7.57 9.71; 2.96 7.18 11.61; 1.05 7.54 13.36; 3.23 9.09 6.00; 0.20 1.85 7.79; 3.21 9.10 9.70; 0.22 1.83 11.65; 3.17 9.15 13.42; 0.47 3.76 6.00; 2.40 3.38 7.79; 0.47 3.75 9.73; -2.51 10.19 11.61; 0.51 3.77 13.45; 2.68 5.28 6.00; -0.36 11.75 7.79; 2.68 5.27 9.71; -0.37 11.77 11.64; 2.65 5.27 13.38; 4.88 6.80 6.00; -3.11 6.42 7.79; 4.88 6.80 9.72; -3.12 6.43 11.68; -0.04 13.56 13.51; -2.83 8.33 6.00; -0.91 7.95 7.79; -2.83 8.32 9.71; -0.91 7.94 11.63; -2.88 8.39 13.44; -0.63 9.85 6.00; 1.30 9.47 7.79; -0.63 9.84 9.70; 1.32 9.46 11.61; -0.66 9.89 13.43"}, "run_times": ["structure search with the learned potential PET-MAD and D3 (165 atoms): 431 s on 16 vCPUs (AMD EPYC).", "r²SCAN+rVV10 relaxation of the stack in our DFT code (165 atoms): 607 s on 32 vCPUs (AMD EPYC).", "r²SCAN+rVV10 gating of the stack with frozen ions in our DFT code, 2 runs (165 atoms): 685 to 854 s each on 16 vCPUs (AMD EPYC).", "r²SCAN+rVV10 dielectric response of the bulk crystal in our DFT code (12 atoms): 39 s on 16 vCPUs (AMD EPYC)."]}